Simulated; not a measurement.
{"material": "amorphous Si₅₆Al₄₄ oxynitride with 9% N", "nominal_atomic_percent": {"Al": 16.28, "N": 5.67, "O": 57.34, "Si": 20.72}, "how_its_cells_were_made": "The learned potential PET-MAD-S 1.6 cooled 6 melts of about 100 atoms (starting temperature 3800 to 4400 K) at 84 to 96 K/ps, with its pressure corrected to DFT's, to 45% of their starting temperature, and then to 300 K in a few ps. VASP, in r²SCAN+rVV10 without spin, then relaxed each glass's atoms and volume at 0 K. Springs kept the hot anions from pairing. So fast a quench leaves more disorder than a real glass has, and the composition may really crystallise or unmix.", "cell": "Number 5 of 6. One cell's values scatter about the glass's.", "atoms_in_the_cell": {"Al": 16, "N": 6, "O": 57, "Si": 21}, "structure": {"method": "A learned potential's quench, last relaxed in r²SCAN+rVV10 by our DFT code.", "cubic_cell_side_angstrom": 11.037, "positions_angstrom": {"Al": [[7.41, 4.4, 6.3], [1.58, 1.43, 2.35], [8.73, 9.03, 8.69], [2.65, 4.42, 3.43], [2.96, 7.3, 1.96], [3.74, 8.51, 4.95], [7.11, 1.44, 5.8], [2.72, 2.0, 6.43], [6.43, 7.91, 9.68], [9.82, 4.18, 8.07], [4.8, 3.59, 6.0], [2.77, 4.93, 8.27], [10.54, 0.27, 9.94], [9.87, 5.17, 1.48], [9.81, 8.28, 0.01], [0.94, 5.88, 6.05]], "N": [[6.43, 0.52, 4.37], [8.23, 7.81, 10.07], [3.54, 5.77, 2.6], [2.19, 10.83, 1.84], [3.88, 10.25, 4.21], [0.54, 7.6, 6.41]], "O": [[3.74, 8.97, 1.59], [2.41, 5.77, 6.83], [10.3, 3.35, 9.58], [7.66, 7.63, 3.34], [6.26, 0.66, 7.14], [4.14, 4.49, 4.61], [6.47, 3.07, 5.58], [4.79, 7.2, 4.59], [4.49, 1.34, 2.7], [2.17, 2.94, 2.73], [8.86, 1.27, 5.96], [9.72, 8.33, 1.74], [9.37, 5.78, 8.55], [8.85, 5.48, 0.12], [1.2, 4.82, 4.53], [2.55, 0.75, 7.56], [9.91, 9.69, 9.95], [1.53, 5.09, 9.57], [8.56, 10.82, 8.05], [10.89, 4.4, 6.53], [6.75, 6.0, 9.3], [1.23, 2.3, 5.57], [10.82, 0.73, 8.03], [9.86, 3.32, 1.38], [10.95, 1.21, 2.56], [3.44, 3.41, 7.22], [2.46, 7.49, 8.69], [10.18, 3.2, 4.1], [3.13, 8.65, 6.51], [8.38, 3.56, 7.42], [9.64, 1.21, 10.99], [5.62, 2.4, 0.54], [1.19, 9.57, 8.02], [2.74, 9.44, 10.31], [8.5, 10.13, 3.21], [5.79, 4.9, 7.04], [6.28, 5.44, 3.27], [9.88, 8.23, 4.45], [7.91, 3.12, 10.67], [4.39, 0.2, 0.27], [6.73, 9.44, 8.75], [6.61, 0.17, 1.68], [4.81, 7.88, 10.17], [7.95, 5.67, 5.28], [0.53, 5.45, 1.11], [2.48, 7.0, 0.21], [9.01, 5.46, 2.91], [9.04, 8.33, 7.15], [4.21, 5.38, 9.12], [4.11, 1.78, 5.31], [0.03, 7.27, 10.4], [6.76, 0.92, 9.7], [1.24, 0.43, 9.94], [8.36, 1.71, 2.9], [5.88, 3.38, 9.14], [2.39, 8.29, 3.46], [10.41, 10.17, 6.05]], "Si": [[9.47, 2.79, 10.82], [8.44, 6.14, 9.77], [4.76, 0.69, 4.21], [1.39, 0.08, 8.36], [1.04, 6.08, 10.74], [5.63, 4.9, 8.67], [2.94, 9.76, 2.93], [4.78, 5.82, 3.75], [9.83, 2.31, 2.78], [5.29, 1.05, 1.33], [8.96, 8.58, 3.15], [9.68, 0.29, 6.88], [3.18, 10.25, 0.57], [1.84, 8.23, 7.35], [6.54, 2.44, 10.24], [10.2, 8.53, 6.03], [3.22, 7.91, 10.02], [7.75, 6.03, 3.72], [0.31, 3.54, 5.15], [7.48, 0.33, 3.07], [6.91, 11.04, 8.39]]}}, "density": {"method": "The volume that VASP's r²SCAN+rVV10 gave after the learned potential's quench.", "known_error": "It was 4% from the measured density (root mean square) in 45 oxide glasses and dense films.", "g_per_cm3": 2.49}, "thermal_conductivity": {"method": "Calculated by the harmonic theory of Allen and Feldman, in r²SCAN+rVV10 without spin, by our plane-wave PAW DFT code. That relaxed the cell's atoms again at its volume, to 0.003 eV/Å, and found its force constants by perturbation theory, at 500 eV and Γ. They were interpolated to 4×4×4 wavevectors, with the long-ranged forces of the Born charges. A mode's diffusivity sums its couplings to the others by the heat flux, and we gave that sum's delta function a Gaussian's standard deviation of 1.5 meV, which is four spacings of the lower half of the modes. The modes have Bose–Einstein statistics, and the structure is frozen at every temperature. Anharmonicity, the long free paths of sound waves, any electrons' heat and a film's interfaces are left out.", "known_error": "It usually reads low, and it failed its check on films. For about 55 bulk oxide glasses at room temperature, it gave a median 0.8 of the measured value, and 0.65 to 1.1 for eight in ten. About a quarter of those were measured as diffusivities, which we multiplied by our own heat capacities. For 19 oxide and nitride films the median was 0.8 too, but that range was 0.5 to 1.6, and it predicted the changes between one laboratory's films no better than assuming none. In–Zn and In–Ga–Zn oxides read 0.45 to 0.75, and no oxide of Hf or Zr could be checked. Other temperatures are nearly unchecked, and the cold values can be much lower still, as Si₃N₄'s was at 100 K.", "at_300_k_w_per_m_k": 0.958, "along_x_y_and_z_at_300_k_w_per_m_k": [0.956, 1.03, 0.891], "by_temperature_w_per_m_k": {"100 K": 0.432, "150 K": 0.634, "200 K": 0.777, "250 K": 0.881, "300 K": 0.958, "400 K": 1.06, "500 K": 1.12, "600 K": 1.17}}, "dielectric_response": {"method": "Perturbation theory in r²SCAN+rVV10 by our DFT code, on a shifted 2×2×2 mesh, with the ions' part from the harmonic modes at Γ. One soft mode can dominate that part in a cell.", "known_error": "These weren't themselves checked against measurements. In 356 oxide cells both constants were a median 2% above those of a method in VASP, whose static constant erred by about 25% against measured oxides. That one was 1.6 to 1.8 times too high for five of nine films with much La or Zr, and only 0.4 to 0.6 of the four highest measured constants, those of Nb₂O₅, SrTa₂O₆, LaLuO₃ and a bismuth borate.", "electronic_dielectric_constant": 2.46, "static_dielectric_constant": 5.18, "mean_born_charges_e": {"Al": 2.63, "N": -1.93, "O": -1.7, "Si": 3.15}}, "run_times": ["r²SCAN+rVV10 relaxation, perturbation theory with a field and Allen–Feldman sums in our DFT code (100 atoms): 373 s on 16 vCPUs (AMD EPYC)."]}